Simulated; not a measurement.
{"formula": "Cu2CdSnTe3Se", "space_group": "Cm", "property": "refractive index and optical absorption", "method": {"name": "r²SCAN+rVV10 by independent particles, moved to HSE06's gap, without excitons, local fields, phonons or spin–orbit coupling", "program": "dft"}, "notes": ["The remaining notes are on the crystal's structure and ground state.", "r²SCAN+rVV10 puts Cu's and Ag's filled d levels too high, so such a compound's gap is typically 0.6 to 1.1 eV too narrow, and can close.", "With spin–orbit coupling a gap in r²SCAN+rVV10 is usually too narrow, so it needn't be nearer the real one than the gap without."], "caution": "Some of these results are doubtful; see the notes after them.", "values": {"refractive_index_at_589_nm": null, "onset_of_direct_absorption_at_1_per_μm_eV": null}, "structure": {"cell": {"a": 8.645, "b": 8.661, "c": 7.406, "beta": 125.35}, "sites": [["Cu", "4b", 0, 0.2374, 0], ["Cd", "2a", 0.4826, 0, 0.478], ["Sn", "2a", 0.0055, 0, 0.483], ["Te", "2a", 0.6099, 0, 0.2022], ["Te", "4b", 0.1379, 0.2489, 0.7732], ["Se", "2a", 0.1045, 0, 0.2104]], "relaxed_in": "r²SCAN+rVV10", "starting_structure": "a calculated one from the Open Quantum Materials Database"}, "ground_state": {"method": "r²SCAN+rVV10", "program": "dft", "energy_above_hull_meV_per_atom": 25, "magnetic_order": "none"}, "notes_on_the_results": {"notes": ["The unshifted direct gap is under 0.15 eV. The dipoles grow as one over that gap, and a shift doesn't shrink them, so the absorption near the edge can be far too high. So none of the figures in these notes is given as a value.", "Optical spectrum by independent particles, in the DFT code with r²SCAN+rVV10, without excitons, local fields, phonons or spin–orbit coupling. Every transition is moved up by 0.51 eV, which makes the least direct gap 0.65 eV, as in HSE06. That is also its band gap, to within 0.02 eV.", "The transition across r²SCAN+rVV10's least direct gap, at Γ, is allowed: its Kane energy 2|p|²/m is 1.49 eV, as a mean over polarisations. Another strong one lies only 0.04 eV higher, and isn't counted.", "Averaged over polarisations, absorption reaches 1 per μm (10⁴ cm⁻¹) at 0.68 eV, which is 0.03 eV above the band gap of 0.65 eV, and 10 per μm at 1.49 eV. At 589 nm (2.10 eV) it is 29 per μm.", "The polarisations' onsets lie close together: their spread, from where one reaches 1 per μm to where all do, is 0.05 eV.", "Up to 8 eV, the mean ε₂ has peaks of 9.8 at 1.9 eV and 11 at 4.3 eV.", "With the ions held, the mean permittivity is 11.95 in the static limit, for a long-wave index of 3.46 and a birefringence of 0.264. At 589 nm the mean refractive index is 2.93 (2.90 at 10° from c, 2.86 nearly perpendicular to the bc plane and 3.06 along b), with a birefringence of 0.197. That photon's energy lies above the direct gap, so the index there is the real part of a complex one, and can change fast with the wavelength. The mean index doesn't rise from 656 nm to 486, where it is 3.41 and 2.89, so it has no Abbe number.", "Sunlight (AM1.5G) offers 61.1 mA/cm² above the band gap of 0.65 eV, of which a film 500 nm thick on a mirror, with no reflection at its front, absorbs 60.1. With only the radiative loss of a perfect absorber with that gap, the film's efficiency would be 20.6%.", "The shift exceeds the gap that it corrects, so the strength of the absorption near the edge is uncertain."], "on_the_method": {"known_error": "Our tests don't cover a spectrum that fails its checks."}}, "run_times": {"this_property": ["HSE06 single point with band energies, 2 runs (8 atoms, 75 k-points): 32 s (bands at 5 k-points) and 64 s (bands at 4 k-points) on 16 vCPUs.", "HSE06 single point (8 atoms, 75 k-points): 2.7 min on 16 vCPUs (AMD EPYC).", "r²SCAN+rVV10 single point with independent-particle optics, 2 runs (8 atoms, 128 k-points): 60 s (1 k-point for the optics, 11 empty bands) and 11 min (41 empty bands) on 4 vCPUs (AMD EPYC).", "Together these used 2.0 vCPU-hours."]}}